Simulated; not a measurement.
{"series": "Selective deposition: a layer of each inhibitor on amorphous Si₃N₄ with 4.3 NH₂ and 4.3 NH per nm²", "what_changes": "the inhibitor", "about": "These values are gathered from the members' own records, and the series may have further members that aren't given here. A pair of members is compared in the methods that have both. The methods disagree on it if two put it in opposite orders, each by more than any stated margin, and it's otherwise too close to tell if one is within that margin. Signs are counted likewise. A percentage is null where the mean size is within the margin. Agreement between methods doesn't show that they're right.", "quantities": [{"quantity": "the energy of adding the first molecule, in eV", "methods_and_checks": ["Plane-wave PAW DFT on slabs in the DFT code, with no zero-point terms. Learned potentials proposed the packings, r²SCAN+rVV10 relaxed them, and any other method is a single point on those. Each energy is that of its own equation, and the full layer is by our own criterion. A lower packing may exist. This method's transition states missed our check against measurements: r²SCAN+rVV10 put 18 of 19, mostly of small molecules on silicon and metals, lower against the gas than experiments do, and was off by 0.38 eV on average (76% of their mean size, or 3.7 decades in a rate at 250 °C), and rev-vdW-DF2 by 0.30 eV (59%). A second check judged r²SCAN+rVV10's mean errors by pass marks that we fixed beforehand. Its measurements are mostly of small molecules, and its desorptions mostly of weakly bound ones, near 200 K. The 55 free-energy barriers to desorption from metals were 22% off, mostly too high, which passes, but is no better than guessing one value for all (rev-vdW-DF2 was 30% off, mostly too low, and misses). Without Au and Ag r²SCAN+rVV10's error is 32%, which would miss. The 31 on bare oxides and graphite were 18% off, which passes (rev-vdW-DF2 was 29% off, and misses). The 20 prefactors of desorption were 1.5 decades off, mostly too high, which only just passes, but is no better than guessing one value for all. The 16 free-energy barriers to a first reaction on metals were 26% off, mostly too low, which misses (rev-vdW-DF2 was 26% off, mostly too low, and misses). The 14 free-energy barriers to a layer's decomposition on metals were 51% off, mostly too high, which misses, and is no better than guessing one value for all (rev-vdW-DF2 was 50% off, and misses). The worst was four times too high, in a perfect layer that left its fragments no free site, and 3 more layers gave no value. The 10 chances that a precursor reacts at a collision were 4.2 decades off, too high in 8, which misses, and is no better than guessing one value for all (rev-vdW-DF2 was 4.0 decades off, too high in 8, and misses). About half of those references are our estimates from the dose that saturates a face, whereas the calculation is for its best site. The 12 chances that H₂ or CH₄ reacts at a collision with a metal were 1.6 decades off, too high in 12, which passes (rev-vdW-DF2 was 1.0 decades off, too high in 10, and passes). The 43 full layers' densities were 27% off, which misses. On metals the outcome was right for 42 of 43 molecules that react on heating, and 18 of 27 that leave whole, which misses. Another 5 of its slowest cases hadn't ended. No rate was checked for a precursor of Mo, Ru or Hf, on a native oxide, or for any precursor on a layer. These are calculated steps on ideal slabs, and no forecast of whether or where a film grows, even where the methods agree. A rule that we built on such steps called 22 of 50 published cases of selective deposition rightly (44%), where always saying “no selectivity” gets 25."], "members": [{"member": "APTES [(3-aminopropyl)triethoxysilane]", "note": "APTES → SiC₉H₂₂NO₃* + H*, up to 1.7 per nm². Each opens a bond of the face's. Its own record lists a doubt.", "r²SCAN+rVV10": -1.66, "rev-vdW-DF2": -1.39, "optB88-vdW": -1.68, "HSE06-D3(BJ)": -1.72, "ωB97M-V": -1.71}, {"member": "AcOH [acetic acid]", "note": "AcOH + NH₂* → C₂H₃O₂* + NH₃, up to 4.3 per nm².", "r²SCAN+rVV10": -0.74, "rev-vdW-DF2": -0.68, "optB88-vdW": -0.79, "HSE06-D3(BJ)": -0.7, "ωB97M-V": -0.77}, {"member": "CF₃COOH [trifluoroacetic acid]", "note": "CF₃COOH + NH₂* → C₂O₂F₃* + NH₃, up to 3.4 per nm².", "r²SCAN+rVV10": -0.97, "rev-vdW-DF2": -0.9, "optB88-vdW": -1.02, "HSE06-D3(BJ)": -0.91, "ωB97M-V": -0.99}, {"member": "CF₃C₂H₄SH [3,3,3-trifluoropropanethiol]", "note": "CF₃C₂H₄SH + NH₂* → C₃H₄SF₃* + NH₃, up to 3.4 per nm². Its own record lists a doubt.", "r²SCAN+rVV10": -0.42, "rev-vdW-DF2": -0.42, "optB88-vdW": -0.51, "HSE06-D3(BJ)": -0.56, "ωB97M-V": -0.43}, {"member": "EtI [iodoethane]", "note": "EtI + H* → C₂H₅* + HI, up to 5.2 per nm². Its own record lists a doubt.", "r²SCAN+rVV10": 0.18, "rev-vdW-DF2": 0.14, "optB88-vdW": 0.08, "HSE06-D3(BJ)": 0.11, "ωB97M-V": 0.08}, {"member": "EtOH [ethanol]", "note": "EtOH → C₂H₅O* + H*, up to 1.7 per nm². Each opens a bond of the face's. Its own record lists a doubt.", "r²SCAN+rVV10": -1.98, "rev-vdW-DF2": -1.71, "optB88-vdW": -1.88, "HSE06-D3(BJ)": -1.9, "ωB97M-V": -1.98}, {"member": "EtSH [ethanethiol]", "note": "EtSH + NH₂* → C₂H₅S* + NH₃, up to 3.4 per nm². Its own record lists a doubt.", "r²SCAN+rVV10": -0.31, "rev-vdW-DF2": -0.34, "optB88-vdW": -0.4, "HSE06-D3(BJ)": -0.48, "ωB97M-V": -0.33}, {"member": "HBpin [pinacolborane]", "note": "HBpin + H* → BC₆H₁₂O₂* + H₂, up to 1.7 per nm².", "r²SCAN+rVV10": -1.25, "rev-vdW-DF2": -1.21, "optB88-vdW": -1.36, "HSE06-D3(BJ)": -1.27, "ωB97M-V": -1.27}, {"member": "HCOOH [formic acid]", "note": "HCOOH + NH₂* → CHO₂* + NH₃, up to 4.3 per nm².", "r²SCAN+rVV10": -0.73, "rev-vdW-DF2": -0.67, "optB88-vdW": -0.75, "HSE06-D3(BJ)": -0.67, "ωB97M-V": -0.74}, {"member": "Hacac [acetylacetone (enol)]", "note": "Hacac + NH₂* → C₅H₇O₂* + NH₃, up to 3.4 per nm². Its own record lists a doubt.", "r²SCAN+rVV10": -0.43, "rev-vdW-DF2": -0.37, "optB88-vdW": -0.56, "HSE06-D3(BJ)": -0.5, "ωB97M-V": -0.58}, {"member": "HexSH [hexanethiol]", "note": "HexSH → C₆H₁₃S* + H*, up to 2.6 per nm². Each opens a bond of the face's. Its own record lists a doubt.", "r²SCAN+rVV10": -1.61, "rev-vdW-DF2": -1.46, "optB88-vdW": -1.68, "HSE06-D3(BJ)": -1.76, "ωB97M-V": -1.62}, {"member": "Hhfac [hexafluoroacetylacetone (enol)]", "note": "Hhfac + NH₂* → C₅HO₂F₆* + NH₃, up to 1.7 per nm².", "r²SCAN+rVV10": -0.68, "rev-vdW-DF2": -0.58, "optB88-vdW": -0.8, "HSE06-D3(BJ)": -0.65, "ωB97M-V": -0.82}, {"member": "Hthd [2,2,6,6-tetramethyl-3,5-heptanedione (enol)]", "note": "Hthd + NH₂* → C₁₁H₁₉O₂* + NH₃, up to 1.7 per nm². Its own record lists a doubt.", "r²SCAN+rVV10": -0.5, "rev-vdW-DF2": -0.41, "optB88-vdW": -0.69, "HSE06-D3(BJ)": -0.6, "ωB97M-V": -0.7}, {"member": "MeSH [methanethiol]", "note": "MeSH + NH₂* → CH₃S* + NH₃, up to 3.4 per nm². Its own record lists a doubt.", "r²SCAN+rVV10": -0.2, "rev-vdW-DF2": -0.24, "optB88-vdW": -0.26, "HSE06-D3(BJ)": -0.36, "ωB97M-V": -0.22}, {"member": "MeSO₃H [methanesulfonic acid]", "note": "MeSO₃H + NH₂* → CH₃SO₃* + NH₃, up to 3.4 per nm².", "r²SCAN+rVV10": -1.12, "rev-vdW-DF2": -1.02, "optB88-vdW": -1.16, "HSE06-D3(BJ)": -1.19, "ωB97M-V": -1.2}, {"member": "OctPO₃H₂ [octylphosphonic acid]", "note": "OctPO₃H₂ + NH₂* → PC₈H₁₈O₃* + NH₃, up to 4.3 per nm².", "r²SCAN+rVV10": -1.85, "rev-vdW-DF2": -1.72, "optB88-vdW": -2.02, "HSE06-D3(BJ)": -2.02, "ωB97M-V": -1.92}, {"member": "OctSH [1-octanethiol]", "note": "OctSH + NH₂* → C₈H₁₇S* + NH₃, up to 3.4 per nm². Its own record lists a doubt.", "r²SCAN+rVV10": -0.71, "rev-vdW-DF2": -0.7, "optB88-vdW": -0.92, "HSE06-D3(BJ)": -0.94, "ωB97M-V": -0.79}, {"member": "PhCOOH [benzoic acid]", "note": "PhCOOH + NH₂* → C₇H₅O₂* + NH₃, up to 4.3 per nm².", "r²SCAN+rVV10": -0.93, "rev-vdW-DF2": -0.85, "optB88-vdW": -1.02, "HSE06-D3(BJ)": -0.96, "ωB97M-V": -1.01}, {"member": "PhSH [benzenethiol]", "note": "PhSH + NH₂* → C₆H₅S* + NH₃, up to 3.4 per nm². Its own record lists a doubt.", "r²SCAN+rVV10": -0.42, "rev-vdW-DF2": -0.42, "optB88-vdW": -0.53, "HSE06-D3(BJ)": -0.69, "ωB97M-V": -0.49}, {"member": "Si(nBu)(OH)₃ [butyltrihydroxysilane]", "note": "Si(nBu)(OH)₃ + NH₂* → SiC₄H₁₁O₃* + NH₃, up to 3.4 per nm².", "r²SCAN+rVV10": -1.64, "rev-vdW-DF2": -1.54, "optB88-vdW": -1.74, "HSE06-D3(BJ)": -1.75, "ωB97M-V": -1.65}, {"member": "Si(nPr)Cl₃ [trichloro(propyl)silane]", "note": "Si(nPr)Cl₃ + H* → SiC₃H₇Cl₂* + HCl, up to 2.6 per nm². Its own record lists a doubt.", "r²SCAN+rVV10": -0.54, "rev-vdW-DF2": -0.52, "optB88-vdW": -0.7, "HSE06-D3(BJ)": -0.77, "ωB97M-V": -0.68}, {"member": "SiMe₂Cl₂ [dichlorodimethylsilane]", "note": "SiMe₂Cl₂ + H* → SiC₂H₆Cl* + HCl, up to 2.6 per nm².", "r²SCAN+rVV10": -0.2, "rev-vdW-DF2": -0.19, "optB88-vdW": -0.33, "HSE06-D3(BJ)": -0.38, "ωB97M-V": -0.32}, {"member": "SiMe₃Cl [chlorotrimethylsilane]", "note": "SiMe₃Cl + H* → SiC₃H₉* + HCl, up to 2.6 per nm². Its own record lists a doubt.", "r²SCAN+rVV10": 0.16, "rev-vdW-DF2": 0.14, "optB88-vdW": 0.01, "HSE06-D3(BJ)": -0.01, "ωB97M-V": 0.04}, {"member": "SiPh(OMe)₃ [trimethoxy(phenyl)silane]", "note": "SiPh(OMe)₃ + H* → SiC₈H₁₁O₂* + CH₄O, up to 1.7 per nm². Its own record lists a doubt.", "r²SCAN+rVV10": -0.44, "rev-vdW-DF2": -0.42, "optB88-vdW": -0.62, "HSE06-D3(BJ)": -0.74, "ωB97M-V": -0.59}, {"member": "benzaldehyde", "note": "benzaldehyde + H* → C₇H₇O*, up to 4.3 per nm². Its own record lists a doubt.", "r²SCAN+rVV10": -1.0, "rev-vdW-DF2": -0.89, "optB88-vdW": -0.98, "HSE06-D3(BJ)": -1.19, "ωB97M-V": -1.1}, {"member": "benzotriazole", "note": "benzotriazole + NH₂* → C₆H₄N₃* + NH₃, up to 3.4 per nm².", "r²SCAN+rVV10": -0.5, "rev-vdW-DF2": -0.49, "optB88-vdW": -0.61, "HSE06-D3(BJ)": -0.56, "ωB97M-V": -0.54}, {"member": "ethanedithiol [1,2-ethanedithiol]", "note": "ethanedithiol + NH₂* → C₂H₅S₂* + NH₃, up to 3.4 per nm². Its own record lists a doubt.", "r²SCAN+rVV10": -0.49, "rev-vdW-DF2": -0.49, "optB88-vdW": -0.57, "HSE06-D3(BJ)": -0.73, "ωB97M-V": -0.49}, {"member": "iPrOH [isopropanol]", "note": "iPrOH → C₃H₇O* + H*, up to 1.7 per nm². Each opens a bond of the face's. Its own record lists a doubt.", "r²SCAN+rVV10": -1.88, "optB88-vdW": -1.87, "HSE06-D3(BJ)": -1.83, "ωB97M-V": -1.88}, {"member": "imidazole", "note": "imidazole → C₃H₃N₂* + H*, up to 1.7 per nm². Each opens a bond of the face's. Its own record lists a doubt.", "r²SCAN+rVV10": -1.41, "rev-vdW-DF2": -1.15, "optB88-vdW": -1.32, "HSE06-D3(BJ)": -1.42, "ωB97M-V": -1.43}, {"member": "nPrCOOH [butanoic acid]", "note": "nPrCOOH + NH₂* → C₄H₇O₂* + NH₃, up to 4.3 per nm².", "r²SCAN+rVV10": -0.9, "rev-vdW-DF2": -0.82, "optB88-vdW": -0.98, "HSE06-D3(BJ)": -0.88, "ωB97M-V": -0.96}, {"member": "phenol", "note": "phenol → C₆H₅O* + H*, up to 1.7 per nm². Each opens a bond of the face's. Its own record lists a doubt.", "r²SCAN+rVV10": -1.89, "rev-vdW-DF2": -1.61, "optB88-vdW": -1.81, "HSE06-D3(BJ)": -1.89, "ωB97M-V": -1.92}, {"member": "pyrrole", "note": "pyrrole → C₄H₄N* + H*, up to 1.7 per nm². Each opens a bond of the face's. Its own record lists a doubt.", "r²SCAN+rVV10": -2.04, "rev-vdW-DF2": -1.89, "optB88-vdW": -2.06, "HSE06-D3(BJ)": -1.98, "ωB97M-V": -2.02}, {"member": "tBuCOOH [pivalic acid]", "note": "tBuCOOH + NH₂* → C₅H₉O₂* + NH₃, up to 3.4 per nm².", "r²SCAN+rVV10": -0.86, "rev-vdW-DF2": -0.8, "optB88-vdW": -0.97, "HSE06-D3(BJ)": -0.87, "ωB97M-V": -0.93}, {"member": "triazole [1,2,4-triazole]", "note": "triazole + NH₂* → C₂H₂N₃* + NH₃, up to 3.4 per nm². Its own record lists a doubt.", "r²SCAN+rVV10": -0.49, "rev-vdW-DF2": -0.49, "optB88-vdW": -0.57, "HSE06-D3(BJ)": -0.56, "ωB97M-V": -0.54}]}, {"quantity": "the mean energy of adding a molecule, up to the full layer, in eV", "methods_and_checks": ["Plane-wave PAW DFT on slabs in the DFT code, with no zero-point terms. Learned potentials proposed the packings, r²SCAN+rVV10 relaxed them, and any other method is a single point on those. Each energy is that of its own equation, and the full layer is by our own criterion. A lower packing may exist. This method's transition states missed our check against measurements: r²SCAN+rVV10 put 18 of 19, mostly of small molecules on silicon and metals, lower against the gas than experiments do, and was off by 0.38 eV on average (76% of their mean size, or 3.7 decades in a rate at 250 °C), and rev-vdW-DF2 by 0.30 eV (59%). A second check judged r²SCAN+rVV10's mean errors by pass marks that we fixed beforehand. Its measurements are mostly of small molecules, and its desorptions mostly of weakly bound ones, near 200 K. The 55 free-energy barriers to desorption from metals were 22% off, mostly too high, which passes, but is no better than guessing one value for all (rev-vdW-DF2 was 30% off, mostly too low, and misses). Without Au and Ag r²SCAN+rVV10's error is 32%, which would miss. The 31 on bare oxides and graphite were 18% off, which passes (rev-vdW-DF2 was 29% off, and misses). The 20 prefactors of desorption were 1.5 decades off, mostly too high, which only just passes, but is no better than guessing one value for all. The 16 free-energy barriers to a first reaction on metals were 26% off, mostly too low, which misses (rev-vdW-DF2 was 26% off, mostly too low, and misses). The 14 free-energy barriers to a layer's decomposition on metals were 51% off, mostly too high, which misses, and is no better than guessing one value for all (rev-vdW-DF2 was 50% off, and misses). The worst was four times too high, in a perfect layer that left its fragments no free site, and 3 more layers gave no value. The 10 chances that a precursor reacts at a collision were 4.2 decades off, too high in 8, which misses, and is no better than guessing one value for all (rev-vdW-DF2 was 4.0 decades off, too high in 8, and misses). About half of those references are our estimates from the dose that saturates a face, whereas the calculation is for its best site. The 12 chances that H₂ or CH₄ reacts at a collision with a metal were 1.6 decades off, too high in 12, which passes (rev-vdW-DF2 was 1.0 decades off, too high in 10, and passes). The 43 full layers' densities were 27% off, which misses. On metals the outcome was right for 42 of 43 molecules that react on heating, and 18 of 27 that leave whole, which misses. Another 5 of its slowest cases hadn't ended. No rate was checked for a precursor of Mo, Ru or Hf, on a native oxide, or for any precursor on a layer. These are calculated steps on ideal slabs, and no forecast of whether or where a film grows, even where the methods agree. A rule that we built on such steps called 22 of 50 published cases of selective deposition rightly (44%), where always saying “no selectivity” gets 25."], "members": [{"member": "APTES [(3-aminopropyl)triethoxysilane]", "note": "APTES → SiC₉H₂₂NO₃* + H*, up to 1.7 per nm². Each opens a bond of the face's. Its own record lists a doubt.", "r²SCAN+rVV10": -1.84, "rev-vdW-DF2": -1.63, "optB88-vdW": -2.03, "HSE06-D3(BJ)": -1.87, "ωB97M-V": -1.94}, {"member": "AcOH [acetic acid]", "note": "AcOH + NH₂* → C₂H₃O₂* + NH₃, up to 4.3 per nm².", "r²SCAN+rVV10": -0.56, "rev-vdW-DF2": -0.49, "optB88-vdW": -0.6, "HSE06-D3(BJ)": -0.51, "ωB97M-V": -0.59}, {"member": "CF₃COOH [trifluoroacetic acid]", "note": "CF₃COOH + NH₂* → C₂O₂F₃* + NH₃, up to 3.4 per nm².", "r²SCAN+rVV10": -0.66, "rev-vdW-DF2": -0.56, "optB88-vdW": -0.7, "HSE06-D3(BJ)": -0.56, "ωB97M-V": -0.68}, {"member": "CF₃C₂H₄SH [3,3,3-trifluoropropanethiol]", "note": "CF₃C₂H₄SH + NH₂* → C₃H₄SF₃* + NH₃, up to 3.4 per nm². Its own record lists a doubt.", "r²SCAN+rVV10": -0.28, "rev-vdW-DF2": -0.28, "optB88-vdW": -0.4, "HSE06-D3(BJ)": -0.38, "ωB97M-V": -0.31}, {"member": "EtI [iodoethane]", "note": "EtI + H* → C₂H₅* + HI, up to 5.2 per nm². Its own record lists a doubt.", "r²SCAN+rVV10": 0.25, "rev-vdW-DF2": 0.22, "optB88-vdW": 0.17, "HSE06-D3(BJ)": 0.19, "ωB97M-V": 0.15}, {"member": "EtOH [ethanol]", "note": "EtOH → C₂H₅O* + H*, up to 1.7 per nm². Each opens a bond of the face's. Its own record lists a doubt.", "r²SCAN+rVV10": -1.77, "rev-vdW-DF2": -1.56, "optB88-vdW": -1.73, "HSE06-D3(BJ)": -1.69, "ωB97M-V": -1.77}, {"member": "EtSH [ethanethiol]", "note": "EtSH + NH₂* → C₂H₅S* + NH₃, up to 3.4 per nm². Its own record lists a doubt.", "r²SCAN+rVV10": -0.19, "rev-vdW-DF2": -0.22, "optB88-vdW": -0.28, "HSE06-D3(BJ)": -0.34, "ωB97M-V": -0.21}, {"member": "HBpin [pinacolborane]", "note": "HBpin + H* → BC₆H₁₂O₂* + H₂, up to 1.7 per nm².", "r²SCAN+rVV10": -1.25, "rev-vdW-DF2": -1.19, "optB88-vdW": -1.38, "HSE06-D3(BJ)": -1.25, "ωB97M-V": -1.28}, {"member": "HCOOH [formic acid]", "note": "HCOOH + NH₂* → CHO₂* + NH₃, up to 4.3 per nm².", "r²SCAN+rVV10": -0.49, "rev-vdW-DF2": -0.42, "optB88-vdW": -0.5, "HSE06-D3(BJ)": -0.42, "ωB97M-V": -0.5}, {"member": "Hacac [acetylacetone (enol)]", "note": "Hacac + NH₂* → C₅H₇O₂* + NH₃, up to 3.4 per nm². Its own record lists a doubt.", "r²SCAN+rVV10": -0.29, "rev-vdW-DF2": -0.21, "optB88-vdW": -0.44, "HSE06-D3(BJ)": -0.3, "ωB97M-V": -0.49}, {"member": "HexSH [hexanethiol]", "note": "HexSH → C₆H₁₃S* + H*, up to 2.6 per nm². Each opens a bond of the face's. Its own record lists a doubt.", "r²SCAN+rVV10": -1.15, "rev-vdW-DF2": -1.03, "optB88-vdW": -1.26, "HSE06-D3(BJ)": -1.25, "ωB97M-V": -1.17}, {"member": "Hhfac [hexafluoroacetylacetone (enol)]", "note": "Hhfac + NH₂* → C₅HO₂F₆* + NH₃, up to 1.7 per nm².", "r²SCAN+rVV10": -0.69, "rev-vdW-DF2": -0.56, "optB88-vdW": -0.84, "HSE06-D3(BJ)": -0.58, "ωB97M-V": -0.83}, {"member": "Hthd [2,2,6,6-tetramethyl-3,5-heptanedione (enol)]", "note": "Hthd + NH₂* → C₁₁H₁₉O₂* + NH₃, up to 1.7 per nm². Its own record lists a doubt.", "r²SCAN+rVV10": -0.47, "rev-vdW-DF2": -0.38, "optB88-vdW": -0.77, "HSE06-D3(BJ)": -0.54, "ωB97M-V": -0.73}, {"member": "MeSH [methanethiol]", "note": "MeSH + NH₂* → CH₃S* + NH₃, up to 3.4 per nm². Its own record lists a doubt.", "r²SCAN+rVV10": -0.1, "rev-vdW-DF2": -0.14, "optB88-vdW": -0.16, "HSE06-D3(BJ)": -0.24, "ωB97M-V": -0.1}, {"member": "MeSO₃H [methanesulfonic acid]", "note": "MeSO₃H + NH₂* → CH₃SO₃* + NH₃, up to 3.4 per nm².", "r²SCAN+rVV10": -0.96, "rev-vdW-DF2": -0.87, "optB88-vdW": -1.01, "HSE06-D3(BJ)": -1.01, "ωB97M-V": -1.02}, {"member": "OctPO₃H₂ [octylphosphonic acid]", "note": "OctPO₃H₂ + NH₂* → PC₈H₁₈O₃* + NH₃, up to 4.3 per nm².", "r²SCAN+rVV10": -1.71, "rev-vdW-DF2": -1.6, "optB88-vdW": -1.97, "HSE06-D3(BJ)": -1.78, "ωB97M-V": -1.81}, {"member": "OctSH [1-octanethiol]", "note": "OctSH + NH₂* → C₈H₁₇S* + NH₃, up to 3.4 per nm². Its own record lists a doubt.", "r²SCAN+rVV10": -0.49, "rev-vdW-DF2": -0.52, "optB88-vdW": -0.75, "HSE06-D3(BJ)": -0.68, "ωB97M-V": -0.59}, {"member": "PhCOOH [benzoic acid]", "note": "PhCOOH + NH₂* → C₇H₅O₂* + NH₃, up to 4.3 per nm².", "r²SCAN+rVV10": -0.8, "rev-vdW-DF2": -0.71, "optB88-vdW": -0.94, "HSE06-D3(BJ)": -0.79, "ωB97M-V": -0.89}, {"member": "PhSH [benzenethiol]", "note": "PhSH + NH₂* → C₆H₅S* + NH₃, up to 3.4 per nm². Its own record lists a doubt.", "r²SCAN+rVV10": -0.23, "rev-vdW-DF2": -0.24, "optB88-vdW": -0.38, "HSE06-D3(BJ)": -0.47, "ωB97M-V": -0.33}, {"member": "Si(nBu)(OH)₃ [butyltrihydroxysilane]", "note": "Si(nBu)(OH)₃ + NH₂* → SiC₄H₁₁O₃* + NH₃, up to 3.4 per nm².", "r²SCAN+rVV10": -1.54, "rev-vdW-DF2": -1.45, "optB88-vdW": -1.68, "HSE06-D3(BJ)": -1.61, "ωB97M-V": -1.57}, {"member": "Si(nPr)Cl₃ [trichloro(propyl)silane]", "note": "Si(nPr)Cl₃ + H* → SiC₃H₇Cl₂* + HCl, up to 2.6 per nm². Its own record lists a doubt.", "r²SCAN+rVV10": -0.23, "rev-vdW-DF2": -0.2, "optB88-vdW": -0.41, "HSE06-D3(BJ)": -0.44, "ωB97M-V": -0.42}, {"member": "SiMe₂Cl₂ [dichlorodimethylsilane]", "note": "SiMe₂Cl₂ + H* → SiC₂H₆Cl* + HCl, up to 2.6 per nm².", "r²SCAN+rVV10": 0.02, "rev-vdW-DF2": 0.04, "optB88-vdW": -0.12, "HSE06-D3(BJ)": -0.16, "ωB97M-V": -0.13}, {"member": "SiMe₃Cl [chlorotrimethylsilane]", "note": "SiMe₃Cl + H* → SiC₃H₉* + HCl, up to 2.6 per nm². Its own record lists a doubt.", "r²SCAN+rVV10": 0.31, "rev-vdW-DF2": 0.32, "optB88-vdW": 0.16, "HSE06-D3(BJ)": 0.15, "ωB97M-V": 0.17}, {"member": "SiPh(OMe)₃ [trimethoxy(phenyl)silane]", "note": "SiPh(OMe)₃ + H* → SiC₈H₁₁O₂* + CH₄O, up to 1.7 per nm². Its own record lists a doubt.", "r²SCAN+rVV10": -0.39, "rev-vdW-DF2": -0.35, "optB88-vdW": -0.6, "HSE06-D3(BJ)": -0.65, "ωB97M-V": -0.55}, {"member": "benzaldehyde", "note": "benzaldehyde + H* → C₇H₇O*, up to 4.3 per nm². Its own record lists a doubt.", "r²SCAN+rVV10": -0.89, "rev-vdW-DF2": -0.76, "optB88-vdW": -0.91, "HSE06-D3(BJ)": -1.0, "ωB97M-V": -1.03}, {"member": "benzotriazole", "note": "benzotriazole + NH₂* → C₆H₄N₃* + NH₃, up to 3.4 per nm².", "r²SCAN+rVV10": -0.29, "rev-vdW-DF2": -0.28, "optB88-vdW": -0.43, "HSE06-D3(BJ)": -0.34, "ωB97M-V": -0.32}, {"member": "ethanedithiol [1,2-ethanedithiol]", "note": "ethanedithiol + NH₂* → C₂H₅S₂* + NH₃, up to 3.4 per nm². Its own record lists a doubt.", "r²SCAN+rVV10": -0.34, "rev-vdW-DF2": -0.37, "optB88-vdW": -0.47, "HSE06-D3(BJ)": -0.54, "ωB97M-V": -0.39}, {"member": "iPrOH [isopropanol]", "note": "iPrOH → C₃H₇O* + H*, up to 1.7 per nm². Each opens a bond of the face's. Its own record lists a doubt.", "r²SCAN+rVV10": -1.74, "rev-vdW-DF2": -1.54, "optB88-vdW": -1.73, "HSE06-D3(BJ)": -1.66, "ωB97M-V": -1.74}, {"member": "imidazole", "note": "imidazole → C₃H₃N₂* + H*, up to 1.7 per nm². Each opens a bond of the face's. Its own record lists a doubt.", "r²SCAN+rVV10": -1.33, "rev-vdW-DF2": -1.16, "optB88-vdW": -1.32, "HSE06-D3(BJ)": -1.33, "ωB97M-V": -1.35}, {"member": "nPrCOOH [butanoic acid]", "note": "nPrCOOH + NH₂* → C₄H₇O₂* + NH₃, up to 4.3 per nm².", "r²SCAN+rVV10": -0.67, "rev-vdW-DF2": -0.6, "optB88-vdW": -0.78, "HSE06-D3(BJ)": -0.63, "ωB97M-V": -0.74}, {"member": "phenol", "note": "phenol → C₆H₅O* + H*, up to 1.7 per nm². Each opens a bond of the face's. Its own record lists a doubt.", "r²SCAN+rVV10": -1.85, "rev-vdW-DF2": -1.63, "optB88-vdW": -1.85, "HSE06-D3(BJ)": -1.85, "ωB97M-V": -1.9}, {"member": "pyrrole", "note": "pyrrole → C₄H₄N* + H*, up to 1.7 per nm². Each opens a bond of the face's. Its own record lists a doubt.", "r²SCAN+rVV10": -1.58, "rev-vdW-DF2": -1.44, "optB88-vdW": -1.6, "HSE06-D3(BJ)": -1.55, "ωB97M-V": -1.6}, {"member": "tBuCOOH [pivalic acid]", "note": "tBuCOOH + NH₂* → C₅H₉O₂* + NH₃, up to 3.4 per nm².", "r²SCAN+rVV10": -0.64, "rev-vdW-DF2": -0.55, "optB88-vdW": -0.76, "HSE06-D3(BJ)": -0.61, "ωB97M-V": -0.73}, {"member": "triazole [1,2,4-triazole]", "note": "triazole + NH₂* → C₂H₂N₃* + NH₃, up to 3.4 per nm². Its own record lists a doubt.", "r²SCAN+rVV10": -0.24, "rev-vdW-DF2": -0.23, "optB88-vdW": -0.31, "HSE06-D3(BJ)": -0.26, "ωB97M-V": -0.28}]}]}